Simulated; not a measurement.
{"formula": "Ca2NiIrN2", "space_group": "Pmmm", "property": "Mössbauer parameters", "of": {"nucleus": "193Ir"}, "method": {"name": "r²SCAN", "program": "our DFT code", "known_error": "In our tests its isomer shifts missed 7 measured ones by 0.12 mm/s on average, of a range of 2.5, but none was in an alloy."}, "notes": ["The parameters are for atoms at rest. They are calculated with harder PAW data than usual. Velocities are for the γ ray of 73 keV. The splitting has the sign of eQVzz, for the ground level's tabulated quadrupole moment Q of +751 mb (Stone, IAEA, INDC(NDS)-0833, 2021).", "The hyperfine field rests on the calculated magnetic order, leaves out its orbital and dipolar parts, which can be as large, and isn't given as a value. It has hardly been tested at this nucleus, and may be several times off.", "The isomer shift is against Ir metal, from the density at the nucleus by a straight line that is fitted to the measured shifts of 7 sites. So few sites make the known error itself unsure, and five of them are complex ions, which we calculated in salts of our own choice. We have compared this nucleus's splitting with measurement in only one oxide, where they agreed.", "Spin–orbit coupling is left out, which can move the gradients at and beside Ir. In our tests it moved some heavy elements' by next to nothing, and Bi's in Bi₂Se₃ by over half.", "In our repeats, our DFT code's and VASP's largest splittings of this nucleus differed by over a quarter in 8 of 34 crystals."], "caution": "Some of these results are doubtful; see the notes after them.", "values": {"sites": {"Ir": {"isomer_shift_mm_per_s": 1.72, "contact_hyperfine_field_T": null}}}, "structure": {"cell": {"a": 3.523, "b": 3.712, "c": 7.156}, "sites": [["Ca", "2q", 0, 0, 0.244], ["Ni", "1f", 0.5, 0.5, 0], ["Ir", "1h", 0.5, 0.5, 0.5], ["N", "1d", 0.5, 0, 0.5], ["N", "1e", 0, 0.5, 0]], "relaxed_in": "r²SCAN", "starting_structure": "a calculated one from the Open Quantum Materials Database"}, "ground_state": {"method": "r²SCAN", "program": "our DFT code", "energy_above_hull_meV_per_atom": 28, "magnetic_order": "antiferromagnetic", "kind_of_order_is_decided_in_this_method": false}, "notes_on_the_results": {"notes": ["The run for the nuclei lost most of the crystal's weak moments, so its values aren't those of the magnetic state.", "At Ir, a coarser mesh of k-points changes the quadrupole splitting by 0.62 mm/s.", "At Ir the calculation gives a contact hyperfine field of zero.", "By Löwdin's projections, Ir's d orbitals hold 7.78 electrons, and dxy + dx²−y² − (dxz + dyz)/2 − dz² is +1.02, with z along the axis of Vzz. These counts move charge from anions to cations, so they compare only between sites with like neighbours, and to about 0.03 electron. A positive imbalance makes Vzz more positive, but uneven p orbitals, which aren't counted, often outweigh it.", "The remaining notes are on the crystal's structure and ground state.", "The crystal lies 28 meV per atom above another structure of this formula, one from our own calculations in space group P4_2/mnm.", "The magnetic order is undecided, since the lowest states are too close to rank with confidence. Only some starts reach its moments, and DFT often gives such a metal moments that the real one lacks, so this one's may not be real."]}, "run_times": {"this_property": ["Our DFT code, r²SCAN single point with electric field gradients, 2 runs (12 atoms, spin-polarised, 800 eV cutoff): 1.7 min (504 k-points) and 3.9 min (1,014 k-points) on 16 vCPUs (AMD EPYC).", "Our DFT code, r²SCAN single point (12 atoms, 448 k-points, spin-polarised): 30 s on 16 vCPUs (AMD EPYC).", "Together these used 98 vCPU-minutes."]}}